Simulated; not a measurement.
{"formula": "C18H17N3", "space_group": "P-1", "property": "effective masses", "method": {"name": "r²SCAN+rVV10 without spin–orbit coupling or phonons, as the bare bands' conductivity masses, averaged over each edge's carriers at 300 K", "program": "The DFT code and BoltzTraP2 26.3.1"}, "notes": ["A carrier's mass is the harmonic mean over directions.", "The distance to the next band is the least at one k-point, among the states within 0.1 eV of the edge.", "Values are capped at 50 mₑ. A heavier mass is only rough, and the interpolation's noise can make it far too light.", "Coordinates of k are in the reciprocal axes of the conventional cell."], "caution": "The crystal's structure or ground state is in some doubt; see the notes after the results.", "values": {"electron_mass_mₑ": 5.4, "electron_masses_by_direction_mₑ": {"at 3° from [01−1]": 1.9, "at 11° from [011]": 36, "at 12° from the normal to the bc plane": "over 50"}, "electron_density_of_states_mass_mₑ": 7.6, "effective_density_of_conduction_states_at_300_K_per_cm3": 5.2e+20, "conduction_bottom_at": "zone-boundary point k = (0.5, 0, 0)", "distance_to_the_next_conduction_band_eV": 0.11, "hole_mass_mₑ": 4.5, "hole_masses_by_direction_mₑ": {"at 20° from [01−1]": 1.9, "at 19° from [011]": 6.8, "normal to the bc plane": "over 50"}, "hole_density_of_states_mass_mₑ": 6.7, "effective_density_of_valence_states_at_300_K_per_cm3": 4.3e+20, "valence_top_at": "zone-boundary point k = (0.5, 0.5, 0.5)", "distance_to_the_next_valence_band_eV": 0.17}, "structure": {"cell": {"a": 8.429, "b": 9.398, "c": 9.498, "alpha": 90.21, "beta": 70.42, "gamma": 87.38}, "sites": [["C", "2i", 0.0055, 0.097, 0.1475], ["C", "2i", 0.0272, 0.0046, 0.7475], ["C", "2i", 0.0437, 0.8084, 0.3964], ["C", "2i", 0.0627, 0.3621, 0.3417], ["C", "2i", 0.0765, 0.6958, 0.9763], ["C", "2i", 0.0969, 0.9022, 0.2817], ["C", "2i", 0.1021, 0.6218, 0.553], ["C", "2i", 0.1225, 0.8031, 0.8704], ["C", "2i", 0.1551, 0.7057, 0.4276], ["C", "2i", 0.1989, 0.596, 0.9857], ["C", "2i", 0.2064, 0.5114, 0.5818], ["C", "2i", 0.2801, 0.9085, 0.1904], ["C", "2i", 0.3293, 0.6862, 0.3177], ["C", "2i", 0.3633, 0.607, 0.8902], ["C", "2i", 0.3984, 0.7182, 0.7892], ["C", "2i", 0.4011, 0.8297, 0.2573], ["C", "2i", 0.4232, 0.9176, 0.3844], ["C", "2i", 0.4265, 0.1957, 0.8631], ["H", "2i", 0.0534, 0.3086, 0.9508], ["H", "2i", 0.0889, 0.1883, 0.5356], ["H", "2i", 0.1334, 0.1123, 0.0751], ["H", "2i", 0.1578, 0.0162, 0.6791], ["H", "2i", 0.167, 0.5112, 0.0658], ["H", "2i", 0.2981, 0.8642, 0.0786], ["H", "2i", 0.3129, 0.0202, 0.1739], ["H", "2i", 0.3027, 0.9455, 0.4708], ["H", "2i", 0.3209, 0.6202, 0.2251], ["H", "2i", 0.3406, 0.2532, 0.8164], ["H", "2i", 0.3745, 0.0928, 0.9019], ["H", "2i", 0.414, 0.6286, 0.3657], ["H", "2i", 0.4333, 0.2563, 0.9593], ["H", "2i", 0.4634, 0.5317, 0.8921], ["H", "2i", 0.4866, 1.015, 0.3418], ["H", "2i", 0.5007, 0.8566, 0.4371], ["H", "2i", 0.4737, 0.2711, 0.2865], ["N", "2i", 0.1973, 0.3504, 0.2542], ["N", "2i", 0.2827, 0.814, 0.7786], ["N", "2i", 0.2876, 0.4179, 0.6061]], "relaxed_in": "r²SCAN+rVV10", "starting_structure": "a measured one from the Crystallography Open Database"}, "ground_state": {"method": "r²SCAN+rVV10", "program": "dft", "energy_above_hull_meV_per_atom": 211, "magnetic_order": "none"}, "notes_on_the_results": {"notes": ["Electrons, whose edge lies at the zone-boundary point k = (0.5, 0, 0): 1.93 mₑ at 3° from [01−1], 35.5 at 11° from [011] and 85 at 12° from the normal to the bc plane, with a harmonic mean of 5.37. Their density-of-states mass, with all bands and valleys, is 7.59 mₑ. At the edge's own wavevector, the next band lies 0.34 eV higher. Among the states within 0.1 eV of the edge, that vertical distance falls to about 0.11 eV.", "Holes, whose edge lies at the zone-boundary point k = (0.5, 0.5, 0.5): 1.94 mₑ at 20° from [01−1], 6.81 at 19° from [011] and 640 normal to the bc plane, with a harmonic mean of 4.52. Their density-of-states mass, with all bands and valleys, is 6.68 mₑ. At the edge's own wavevector, the next band lies 0.50 eV lower. Among the states within 0.1 eV of the edge, that vertical distance falls to about 0.17 eV.", "The remaining notes are on the crystal's structure and ground state.", "In our tests on crystals of molecules, so narrow a gap in r²SCAN+rVV10 was typically 25 to 40% narrower than HSE06's, which may itself be too narrow."], "on_the_method": {"known_error": "We have no test on crystals of molecules or on bands as narrow as its electrons' and holes', whose masses depend strongly on the functional, and whose real carriers often hop as small polarons."}}, "run_times": {"this_property": ["r²SCAN+rVV10 single point with band energies, 5 runs (76 atoms, 3×3×3 k-mesh): from 36 s (bands at 38 k-points) to 2.4 min (bands at 320 k-points) on 16 vCPUs (Intel Xeon), summing to 7.8 min.", "BoltzTraP2, band interpolation and Boltzmann transport (76 atoms, 4 bands, 561 irreducible k-points): 3 s on 4 vCPUs (AMD EPYC).", "Together these used 2.1 vCPU-hours."]}}